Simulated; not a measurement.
{"formula": "La3NbO7", "space_group": "Cmcm", "property": "dielectric response", "method": {"name": "r²SCAN perturbation theory, at 0 K", "program": "dft", "known_error": "In our tests against measurements, in r²SCAN, electronic permittivities under 5, in transition metals' compounds, were typically 10% off (4 crystals)."}, "notes": ["The indices and the reflectance, at normal incidence, hold well below the gap and above the vibrations, and the polarisability is by Clausius and Mossotti's relation. A single permittivity is a mean over directions, and the single index and the reflectance follow from the mean electronic permittivity. The principal indices are listed lowest first, and the birefringence is their spread.", "Tensors have x along a and y in the plane of a and b, and a Born tensor is that of the atom at its site's listed position, with a row for each direction of the field. An element's sites are numbered in the structure's order.", "The listed frequencies are harmonic, at Γ and transverse, with each degenerate set given once, and a negative one is imaginary. Stability away from Γ wasn't calculated.", "The remaining notes are on the crystal's structure and ground state.", "A measured crystal that otherwise matches it is reported with a distortion to a lower symmetry, which the calculated one lacks.", "In a wide-gap oxide of Ti, V, Nb, Ta, Mo or W, the gap in r²SCAN is typically 0 to 15% below the measured edge of absorption, by our tests."], "values": {"static_permittivity": null, "electronic_permittivity": 4.68, "ionic_permittivity": null, "refractive_index": 2.16, "principal_refractive_indices": [2.149, 2.167, 2.174], "birefringence": 0.025, "reflectance_below_the_gap": 0.135, "electronic_polarisability_Å3_per_formula_unit": 21.7, "static_permittivity_tensor": null, "electronic_permittivity_tensor": [[4.72, 0, 0], [0, 4.62, 0], [0, 0, 4.69]], "born_charges_e": [{"site": "La1", "mean": 4.16, "tensor": [[3.68, 0, 0], [0, 4.1, 0.1], [0, 0.27, 4.71]]}, {"site": "La2", "mean": 4.3, "tensor": [[4.83, 0.3, 0], [0.08, 4.08, 0], [0, 0, 3.98]]}, {"site": "Nb", "mean": 7.19, "tensor": [[6.75, 0, 0], [0, 7.14, 0.06], [0, -1.07, 7.67]]}, {"site": "O1", "mean": -3.03, "tensor": [[-1.88, 0, 0], [0, -1.52, 0], [0, 0, -5.7]]}, {"site": "O2", "mean": -2.84, "tensor": [[-2.91, 0, 0], [0.09, -3.03, 0], [0, 0, -2.58]]}, {"site": "O3", "mean": -2.81, "tensor": [[-3.09, 1.2, -0.2], [1.22, -2.95, 0.17], [-0.32, 0.17, -2.37]]}], "infrared_active_frequencies_cm-1": [-51, -30, 69, 84, 84, 120, 131, 136, 151, 185, 190, 199, 238, 258, 262, 269, 272, 299, 322, 340, 357, 396, 414, 423, 425, 429, 522, 528, 546], "permittivity_that_each_adds": null, "other_optical_frequencies_cm-1": [75, 84, 109, 115, 119, 123, 129, 162, 165, 170, 185, 228, 229, 236, 276, 294, 302, 303, 317, 345, 353, 365, 367, 399, 428, 435, 439, 441, 505, 517, 561, 602, 694, 809], "highest_polar_longitudinal_frequency_cm-1": 669}, "structure": {"cell": {"a": 11.194, "b": 7.56, "c": 7.785}, "sites": [["La", "4a", 0, 0, 0], ["La", "8g", 0.2257, 0.3004, 0.25], ["Nb", "4b", 0, 0.5, 0], ["O", "4c", 0, 0.435, 0.25], ["O", "8g", 0.1301, 0.0254, 0.25], ["O", "16h", 0.1244, 0.3149, 0.534]], "relaxed_in": "r²SCAN", "starting_structure": "a calculated one from the Materials Project"}, "ground_state": {"method": "r²SCAN", "program": "dft", "energy_above_hull_meV_per_atom": 0, "magnetic_order": "none"}, "notes_on_the_results": {"notes": ["The static permittivity is too unsure to count as a result. A vibration at Γ is imaginary, at 51i cm⁻¹, so in r²SCAN the crystal would distort, unless zero-point motion or heat holds it. The ions' response holds only at a minimum. Moving the atoms along the vibration at 51i cm⁻¹ would lower the space group to Cmc2_1. From the electrons and the real vibrations alone, the static permittivity would be 34.3 along a, 32.8 along b and 64.4 along c, with a mean of 43.8.", "The lowest optical vibration's kinetic energy is 76% La and 19% O, and the highest one's 100% O.", "By site, the lowest vibration's kinetic energy is 75% La1 and 18% O3.", "The structure's symmetry forbids piezoelectricity."]}, "run_times": {"this_property": ["r²SCAN DFPT Γ-point phonons, permittivity and Born charges with their ground state (22 atoms, 36 k-points, 192-point k-mesh for the field's response in a reduced basis): 7.5 min on 16 vCPUs (AMD EPYC)."]}}